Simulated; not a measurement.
{"formula": "Y4MgRh3O12", "space_group": "P-1", "property": "quasiparticle band gap", "method": {"name": "G₀W₀ from HSE06, without phonons or spin–orbit coupling", "program": "VASP 6.6.1", "known_error": "We have no test on such magnets, and in our tests on 15 magnetic insulators of 3d metals, G₀W₀ from HSE06 was within 0.45 eV of the measured gap, mostly an optical one, in five of divalent manganese, and 0.8 to 1.8 eV too wide in the others, but in one more, which r²SCAN leaves nearly without a gap, it was 1.1 eV too narrow."}, "notes": ["The remaining notes are on the crystal's structure and ground state.", "Without a U, r²SCAN can turn an insulating oxide or halide with moments into a metal.", "r²SCAN can give a metal moments that are too large, or that the real one lacks, and can choose the wrong order."], "caution": "The crystal's structure or ground state is in some doubt; see the notes after the results.", "structure": {"cell": {"a": 5.251, "b": 5.691, "c": 7.605, "alpha": 89.88, "beta": 90.47, "gamma": 90.66}, "sites": [["Y", "2i", 0.0276, 0.4202, 0.7599], ["Y", "2i", 0.4787, 0.9255, 0.7589], ["Mg", "1a", 0, 0, 0], ["Rh", "1b", 0, 0, 0.5], ["Rh", "1e", 0.5, 0.5, 0], ["Rh", "1h", 0.5, 0.5, 0.5], ["O", "2i", 0.1202, 0.9537, 0.2523], ["O", "2i", 0.1854, 0.6914, 0.9473], ["O", "2i", 0.1871, 0.6953, 0.5679], ["O", "2i", 0.3156, 0.1942, 0.5639], ["O", "2i", 0.3182, 0.1922, 0.9441], ["O", "2i", 0.3741, 0.4518, 0.2494]], "relaxed_in": "r²SCAN", "starting_structure": "a guess, made by putting other elements into another crystal's structure, and relaxing or resizing it with learned potentials"}, "values": {"band_gap_eV": null}, "ground_state": {"method": "r²SCAN", "program": "our DFT code", "energy_above_hull_meV_per_atom": 10, "band_gap_eV": 0.0, "magnetic_order": "ferromagnetic", "kind_of_order_is_decided_in_this_method": false}, "notes_on_the_results": {"notes": ["G₀W₀ gives no result, since VASP's run in HSE06 ended with no gap, and so would screen the crystal as a metal.", "The remaining notes are on the crystal's structure and ground state.", "The magnetic order is undecided, since the lowest states are too close to rank with confidence.", "The ground state's Fermi level lies about 0.2 eV below a gap of about 0.9 eV, with 1 hole between them for every 20 atoms."]}, "run_times": {"this_property": ["Our DFT code, HSE06 single point with band energies, 3 runs (20 atoms, 75 k-points, spin-polarised): from 3.0 min (bands at 7 k-points) to 4.7 min (bands at 16 k-points) on 16 vCPUs (AMD EPYC), summing to 11 min.", "Our DFT code, PBEsol+U single point (20 atoms, 12 k-points, spin-polarised): 12 s on 4 vCPUs (AMD EPYC).", "Our DFT code, HSE06 single point (20 atoms, 75 k-points, spin-polarised): 22 min on 16 vCPUs (AMD EPYC)."]}}